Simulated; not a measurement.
{"formula": "LaI2F", "space_group": "P6_3/mmc", "property": "effective masses", "method": {"name": "r²SCAN+rVV10 without spin–orbit coupling or phonons, as the bare bands' conductivity masses, averaged over each edge's carriers at 300 K", "program": "The DFT code and BoltzTraP2 26.3.1", "known_error": "In our tests against HSE06 with spin–orbit coupling, r²SCAN's mean masses were 8% off for the electrons of 12 semiconductors and 13% off for the holes of nine, which were mostly too light."}, "notes": ["A carrier's mass is the harmonic mean over directions.", "The distance to the next band is the least at one k-point, among the states within 0.1 eV of the edge.", "A density-of-states mass gives the effective density of states at 300 K, and can lie under the conductivity mass where a band isn't parabolic.", "Spin–orbit coupling on its heavy atoms can change the masses markedly.", "Spin–orbit coupling splits a degenerate valence top, and can make the holes' density-of-states mass lighter.", "The remaining notes are on the crystal's structure and ground state.", "The gap of a halide in r²SCAN+rVV10 is typically 25 to 35% too narrow, by our tests.", "With spin–orbit coupling a gap in r²SCAN+rVV10 is usually too narrow, so it needn't be nearer the real one than the gap without."], "structure": {"cell": {"a": 4.28, "c": 15.706}, "sites": [["La", "2b", 0, 0, 0.25], ["I", "4f", "1/3", "2/3", 0.6083], ["F", "2c", "1/3", "2/3", 0.25]], "relaxed_in": "r²SCAN+rVV10", "starting_structure": "a calculated one, made by putting other elements into a structure from the Materials Project or the Crystallography Open Database and relaxing it with the learned potential PET-OMat"}, "values": {"electron_mass_mₑ": 1.7, "electron_masses_by_direction_mₑ": {"in the ab plane": 1.6, "along c": 1.9}, "electron_density_of_states_mass_mₑ": 1.5, "effective_density_of_conduction_states_at_300_K_per_cm3": 4.5e+19, "conduction_bottom_at": "Γ", "distance_to_the_next_conduction_band_eV": 0.0, "hole_mass_mₑ": 1.7, "hole_masses_by_direction_mₑ": {"in the ab plane": 1.4, "along c": 2.7}, "hole_density_of_states_mass_mₑ": 2.7, "effective_density_of_valence_states_at_300_K_per_cm3": 1.1e+20, "valence_top_at": "Γ", "distance_to_the_next_valence_band_eV": 0.0}, "ground_state": {"method": "r²SCAN+rVV10", "program": "dft", "energy_above_hull_meV_per_atom": 0, "magnetic_order": "none"}, "notes_on_the_results": {"notes": ["Two bands meet at the valence top, to within 5 meV."]}, "run_times": {"this_property": ["r²SCAN+rVV10 single point with band energies, 3 runs (8 atoms, 54 k-points): from 12 s (bands at 28 k-points) to 20 s (bands at 58 k-points) on 4 vCPUs (Intel Xeon), summing to 49 s.", "r²SCAN+rVV10 single point with band energies, 2 runs (8 atoms, 54 k-points, bands at 320 k-points): 8 to 12 s each on 16 vCPUs.", "BoltzTraP2, band interpolation and Boltzmann transport (8 atoms, 13 bands, 133 irreducible k-points): 7 s on 4 vCPUs (AMD EPYC).", "Together these used 9.1 vCPU-minutes."]}}